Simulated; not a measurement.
{"formula": "CdZnTeSe", "space_group": "I2_12_12_1", "property": "infrared spectrum", "method": {"name": "r²SCAN+rVV10, from the harmonic vibrations at Γ and the Born charges, with the response to a field in r²SCAN", "program": "dft", "known_error": "In our tests of r²SCAN on 200 measured infrared and Raman lines of 41 crystals, half of the frequencies were within 1.6% and nine in ten within 7%, soft ones worst, but no intensity was compared with a measurement."}, "notes": ["By symmetry, the optical modes are 4A, seen in Raman spectra alone; and 5B1 + 6B2 + 6B3, seen in both Raman and infrared spectra.", "Only a few kinds of bond are examined in naming a mode's motion, so it may also stretch others.", "The lines are at their harmonic, transverse frequencies. Stability away from Γ wasn't calculated. Intensities are areas, averaged over directions and for a mole of the formula as it's written. A relative one has the largest as 100, and is null where symmetry forbids the line. Brackets give the direction of the field that is absorbed. Only the main shares of the kinetic energy are given.", "The values leave out spin–orbit coupling.", "The remaining notes are on the crystal's structure and ground state.", "Without spin–orbit coupling, a narrow gap in r²SCAN+rVV10 of a compound of Sb, Te, Hg or Tl can be too wide as well as too narrow.", "With spin–orbit coupling a gap in r²SCAN+rVV10 is usually too narrow, so it needn't be nearer the real one than the gap without."], "caution": "Some of these results are doubtful; see the notes after them.", "values": {"infrared_active_lines": 17, "strongest_line_cm-1": 189, "its_intensity_km_per_mol": 95.8, "total_intensity_km_per_mol": 617, "highest_polar_longitudinal_frequency_cm-1": 218, "lines": [{"frequency_cm-1": 44, "symmetry": "B3 (∥ a)", "relative_intensity": 0, "raman_active": true, "kinetic_energy": "Cd 56%, Te 18%, Se 18%"}, {"frequency_cm-1": 44, "symmetry": "B2 (∥ b)", "relative_intensity": 0, "raman_active": true, "kinetic_energy": "Cd 51%, Te 22%, Se 15%"}, {"frequency_cm-1": 57, "symmetry": "A", "relative_intensity": null, "raman_active": true, "kinetic_energy": "Cd 52%, Te 24%, Zn 17%"}, {"frequency_cm-1": 58, "symmetry": "B1 (∥ c)", "relative_intensity": 1, "raman_active": true, "kinetic_energy": "Cd 37%, Zn 28%, Te 26%"}, {"frequency_cm-1": 70, "symmetry": "B2 (∥ b)", "relative_intensity": 0, "raman_active": true, "kinetic_energy": "Te 47%, Zn 33%, Cd 19%"}, {"frequency_cm-1": 71, "symmetry": "B3 (∥ a)", "relative_intensity": 1, "raman_active": true, "kinetic_energy": "Zn 47%, Se 33%, Cd 19%"}, {"frequency_cm-1": 143, "symmetry": "B2 (∥ b)", "relative_intensity": 28, "raman_active": true, "kinetic_energy": "Cd 52%, Zn 33%"}, {"frequency_cm-1": 144, "symmetry": "B3 (∥ a)", "relative_intensity": 26, "raman_active": true, "kinetic_energy": "Cd 64%, Zn 21%"}, {"frequency_cm-1": 145, "symmetry": "B1 (∥ c)", "relative_intensity": 14, "raman_active": true, "kinetic_energy": "Te 70%, Se 18%"}, {"frequency_cm-1": 146, "symmetry": "A", "relative_intensity": null, "raman_active": true, "kinetic_energy": "Te 63%, Cd 20%, Se 16%"}, {"frequency_cm-1": 159, "symmetry": "B1 (∥ c)", "relative_intensity": 35, "raman_active": true, "kinetic_energy": "Te 53%, Se 30%", "motion": "stretches Zn–Te"}, {"frequency_cm-1": 160, "symmetry": "B2 (∥ b)", "relative_intensity": 35, "raman_active": true, "kinetic_energy": "Te 52%, Cd 45%"}, {"frequency_cm-1": 162, "symmetry": "A", "relative_intensity": null, "raman_active": true, "kinetic_energy": "Zn 39%, Se 34%, Cd 27%"}, {"frequency_cm-1": 166, "symmetry": "B1 (∥ c)", "relative_intensity": 83, "raman_active": true, "kinetic_energy": "Se 73%, Cd 18%"}, {"frequency_cm-1": 170, "symmetry": "B3 (∥ a)", "relative_intensity": 87, "raman_active": true, "kinetic_energy": "Se 64%, Cd 28%"}, {"frequency_cm-1": 175, "symmetry": "B3 (∥ a)", "relative_intensity": 41, "raman_active": true, "kinetic_energy": "Zn 58%, Te 32%", "motion": "stretches Zn–Te"}, {"frequency_cm-1": 180, "symmetry": "B2 (∥ b)", "relative_intensity": 56, "raman_active": true, "kinetic_energy": "Zn 58%, Te 42%", "motion": "stretches Zn–Te"}, {"frequency_cm-1": 189, "symmetry": "B2 (∥ b)", "relative_intensity": 100, "raman_active": true, "kinetic_energy": "Se 49%, Zn 46%", "motion": "stretches Zn–Se"}, {"frequency_cm-1": 194, "symmetry": "A", "relative_intensity": null, "raman_active": true, "kinetic_energy": "Se 43%, Zn 43%", "motion": "stretches Zn–Se and Zn–Te"}, {"frequency_cm-1": 200, "symmetry": "B3 (∥ a)", "relative_intensity": 64, "raman_active": true, "kinetic_energy": "Se 60%, Zn 39%", "motion": "stretches Zn–Se"}, {"frequency_cm-1": 200, "symmetry": "B1 (∥ c)", "relative_intensity": 73, "raman_active": true, "kinetic_energy": "Se 50%, Zn 38%", "motion": "stretches Zn–Se"}]}, "structure": {"cell": {"a": 6.113, "b": 6.133, "c": 11.994}, "sites": [["Cd", "4c", 0, 0.25, 0.1165], ["Zn", "4c", 0, 0.25, 0.6147], ["Te", "4a", 0.2758, 0, 0.25], ["Se", "4b", 0.25, 0.527, 0]], "relaxed_in": "r²SCAN+rVV10", "starting_structure": "a calculated one from the Open Quantum Materials Database"}, "ground_state": {"method": "r²SCAN+rVV10", "program": "dft", "energy_above_hull_meV_per_atom": 44, "magnetic_order": "none"}, "notes_on_the_results": {"notes": ["The second strongest line, at 170 cm⁻¹, is 87% as strong as the strongest, so a small error could make them change places.", "The Born charges, as means over directions and each element's atoms, are 2.21 for Cd, 2.09 for Zn, −1.96 for Te and −2.35 for Se."]}, "run_times": {"this_property": ["r²SCAN+rVV10 finite-difference Γ-point phonons with their ground state (8 atoms, 96 k-points): 65 s on 16 vCPUs (AMD EPYC).", "r²SCAN DFPT permittivity and Born charges with their ground state (8 atoms, 96 k-points, 384-point k-mesh for the density and further k-points of its own for the field's response): 70 s on 16 vCPUs (AMD EPYC).", "Together these used 36 vCPU-minutes."]}}